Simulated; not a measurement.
{"formula": "Bi5Ti2O12", "space_group": "C2/m", "property": "lattice thermal conductivity", "of": {"temperature_K": 300}, "method": {"name": "harmonic phonons by finite displacements in r²SCAN", "program": "Our DFT code for the forces and phonopy 4.13 for the interpolation, with our own scripts for the force constants and sums", "known_error": "In our tests of r²SCAN, 11 of 136 crystals with a measured structure had an imaginary mode, and in 7 crystals whose lowest mode was at 20i to 73i cm⁻¹, VASP's lay within 9 cm⁻¹ of it."}, "notes": ["The electrons are smeared by 0.15 eV, which weakens any anomaly that comes from the Fermi surface.", "The k-points can move a metal's low modes far: in our tests a denser mesh raised one by half in one metal, and made a large imaginary one real in another.", "The spectrum is that of this magnetic state, and weak moments that the real metal lacks could hide an instability.", "Wavevectors q are in the reciprocal axes of the conventional cell.", "The vibrations are calculated without spin–orbit coupling, which can shift them with such heavy atoms.", "The remaining notes are on the crystal's structure and ground state.", "Without a U, r²SCAN can turn an insulating oxide or halide with moments into a metal.", "r²SCAN can give a metal moments that are too large, or that the real one lacks, and can choose the wrong order."], "caution": "Some of these results are doubtful; see the notes after them.", "structure": {"cell": {"a": 12.642, "b": 6.057, "c": 7.321, "beta": 107.55}, "sites": [["Bi", "2a", 0, 0, 0], ["Bi", "4i", 0.3085, 0, 0.1484], ["Bi", "4i", 0.3121, 0, 0.6662], ["Ti", "4h", 0, 0.2383, 0.5], ["O", "4i", 0.0018, 0, 0.3241], ["O", "4i", 0.4996, 0, 0.68], ["O", "8j", 0.1417, 0.242, 0.072], ["O", "8j", 0.1598, 0.2676, 0.5863]], "relaxed_in": "r²SCAN", "starting_structure": "a calculated one from the Alexandria database"}, "values": {"conductivity_W_per_m_K": null}, "ground_state": {"method": "r²SCAN", "program": "our DFT code", "energy_above_hull_meV_per_atom": 62, "magnetic_order": "ferromagnetic", "kind_of_order_is_decided_in_this_method": false}, "notes_on_the_results": {"notes": ["No conductivity was calculated, since the Boltzmann equation needs every phonon to be real.", "The imaginary modes weren't calculated again with more k-points, although too few can make one where the bands are steep.", "There are imaginary modes at 6 of the 6 wavevectors that were calculated. The lowest calculated mode is 296i cm⁻¹ at q = (1, 0, 1/2). It has 94% of its kinetic energy on O. O moves furthest. So in r²SCAN the crystal would distort at 0 K, but that functional can invent such a mode in a magnetic metal. In our test it gave a stable ferromagnet (hcp Co) a mode of about 250i cm⁻¹ in two codes, where PBEsol has a real one at 266 cm⁻¹.", "The remaining notes are on the crystal's structure and ground state.", "The magnetic order is undecided, since the lowest states are too close to rank with confidence."]}, "run_times": {"this_property": ["Our DFT code, r²SCAN single point, 150 runs (spin-polarised): from 53 s (19 atoms, 192 k-points) to 4.0 min (38 atoms, 96 k-points) on 16 vCPUs (AMD EPYC), summing to 6.5 h.", "phonopy, phonon spectrum and thermal properties from given force constants (19 atoms): 3 s on 4 vCPUs (AMD EPYC).", "phonopy, phonon density of states from given force constants (19 atoms): 2 s on 4 vCPUs (AMD EPYC).", "Together these used 105 vCPU-hours."]}}